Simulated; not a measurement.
{"formula": "Y5MgAl4", "space_group": "P4/mmm", "property": "electric field gradients and quadrupole couplings", "method": {"name": "r²SCAN", "program": "dft", "known_error": "In our tests on 74 crystals, 83 quadrupole couplings of various elements lay typically 10% from the measured ones, and within 25% four times in five, though small ones can be far off."}, "notes": ["The gradients are for atoms at rest. Vzz is the tensor's principal value of largest size. A coupling is the size of eQVzz/h, for the isotope's tabulated quadrupole moment Q (Stone, IAEA, INDC(NDS)-0833, 2021). A site's number counts its element's sites in the structure's order."], "caution": "Some of these results are doubtful; see the notes after them.", "values": {"sites": {"Y1": {"Vzz_1e21_V_per_m2": 0.11, "asymmetry": 0.0}, "Y2": {"Vzz_1e21_V_per_m2": -0.24, "asymmetry": 0.0}, "Y3": {"Vzz_1e21_V_per_m2": 0.27, "asymmetry": 0.0}, "Mg": {"Vzz_1e21_V_per_m2": 0.9, "asymmetry": 0.0, "isotope": "25Mg", "quadrupole_coupling_size_MHz": 4.33, "highest_NQR_line_MHz": 1.3}, "Al1": {"Vzz_1e21_V_per_m2": 0.01}, "Al2": {"Vzz_1e21_V_per_m2": -0.59, "asymmetry": 0.0, "Vzz_axis": "along c", "isotope": "27Al", "quadrupole_coupling_size_MHz": 2.11, "highest_NQR_line_MHz": 0.632}}}, "structure": {"cell": {"a": 3.642, "c": 18.218}, "sites": [["Y", "1a", 0, 0, 0], ["Y", "2g", 0, 0, 0.1951], ["Y", "2g", 0, 0, 0.3912], ["Mg", "1d", 0.5, 0.5, 0.5], ["Al", "2h", 0.5, 0.5, 0.0974], ["Al", "2h", 0.5, 0.5, 0.2949]], "relaxed_in": "r²SCAN", "starting_structure": "a calculated one from the Alexandria database"}, "ground_state": {"method": "r²SCAN", "program": "dft", "energy_above_hull_meV_per_atom": 33, "magnetic_order": "none"}, "notes_on_the_results": {"notes": ["By Löwdin's projections, Al1's p orbital along the axis of Vzz holds 0.77 electrons, and the two across it 0.77 each on average; Al2's p orbital along the axis of Vzz holds 0.87 electrons, and the two across it 0.78 each on average. These counts move charge from anions to cations, so they compare only between sites with like neighbours, and to about 0.03 electron. In our tests an imbalance of under 0.2 electron followed the gradient poorly.", "At Y1, Y2, Y3 and Mg, a coarser mesh of k-points may change the gradient by up to a quarter, or by 0.04 × 10²¹ V/m² where it is small.", "At Al1 the asymmetry comes out as 0.00, with Vzz along c, and 27Al's coupling and highest NQR line as 0.051 and 0.015 MHz. Only Vzz is given as a value, and it shows only that the gradient is near zero, since in a metal so small a one may be mostly the k-mesh's noise."]}, "run_times": {"this_property": ["r²SCAN single point with electric field gradients, 2 runs (10 atoms): 9 s (784 k-points) and 10 s (1,734 k-points) on 16 vCPUs (AMD EPYC).", "r²SCAN single point (10 atoms, 392 k-points): 19 s on 4 vCPUs (AMD EPYC).", "Together these used 6.3 vCPU-minutes."]}}